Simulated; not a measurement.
{"formula": "Rh5Pt6In", "space_group": "Cmmm", "property": "relaxed structure and formation energy", "method": {"name": "r²SCAN", "program": "dft", "known_error": "On alloys and other crystals with few anions or none in our tests, it missed measured formation enthalpies by 0.05 eV per atom and volumes by 1.5% on average. Its competing phases and elements may have used any of our builds. Put on one zero, their energies agreed within 0.13 meV per atom in nine of ten, but about one magnetic run in fifty ended in another state."}, "notes": ["A learned potential took the relaxation's first steps, and DFT finished it. No distortion of lower symmetry was looked for, except any that an order of spins or orbitals brings, so the crystal may be unstable against one.", "The values with spin–orbit coupling rest on a further run, with no atom moved and the spins started along c. All the others leave it out.", "The hull is built from a list of measured and predicted phases of these elements, in the same method. Most of those were relaxed by a learned potential and then loosely by DFT, which in a few left the potential's cell as it was.", "In our tests the cohesive energies of 22 transition metals missed by 0.4 eV per atom on average, and a compound carries its elements' errors in proportion.", "The states at the Fermi level are averaged over about 0.1 eV.", "A label such as Rh1 counts that element's sites, in the structure's order.", "The formation energy is relative to fcc Rh, fcc Pt and tetragonal In.", "Our list of phases has no other structure of this formula, so none was compared.", "The magnetic orders were compared without spin–orbit coupling, which is strong on Rh, and can change which is lowest.", "r²SCAN can give a metal moments that are too large, or that the real one lacks, and can choose the wrong order."], "caution": "Some of these results are doubtful; see the notes after them.", "structure": {"cell": {"a": 3.901, "b": 11.698, "c": 7.909}, "sites": [["Rh", "2a", 0, 0, 0], ["Rh", "4i", 0, 0.3334, 0], ["Rh", "4j", 0, 0.3301, 0.5], ["Pt", "4l", 0, 0.5, 0.2413], ["Pt", "8n", 0, 0.1684, 0.2472], ["In", "2d", 0, 0, 0.5]], "relaxed_in": "r²SCAN", "before_relaxation": {"source": "a calculated one from the Alexandria database", "space_group": "Cmmm", "cell": {"a": 3.941, "b": 11.798, "c": 7.933}, "sites": [["Rh", "2a", 0, 0, 0], ["Rh", "4i", 0, 0.3345, 0], ["Rh", "4j", 0, 0.3318, 0.5], ["Pt", "4l", 0, 0.5, 0.2409], ["Pt", "8n", 0, 0.1686, 0.2476], ["In", "2d", 0, 0, 0.5]]}}, "values": {"formation_energy_eV_per_atom": -0.117, "energy_above_hull_meV_per_atom": 44, "cohesive_energy_eV_per_atom": 5.42, "band_gap_eV": 0.0, "states_at_fermi_level_per_eV_per_atom": 1.21, "unenhanced_sommerfeld_coefficient_mJ_per_K2_per_mol_of_atoms": 2.86, "density_g_per_cm3": 16.56, "volume_Å3_per_atom": 15.04, "magnetic_order": "ferromagnetic", "kind_of_order_is_decided_in_this_method": false, "net_moment_μB_per_formula_unit": 5.7, "formation_energy_with_spin_orbit_eV_per_atom": -0.116, "band_gap_with_spin_orbit_eV": 0.0, "states_at_fermi_level_with_spin_orbit_per_eV_per_atom": 1.29, "dimensions_of_bonding": 3, "is_polar": false, "nearest_neighbours_Å": {"Rh–Rh": 2.7, "Pt–Pt": 2.73, "Rh–Pt": 2.73, "Rh–In": 2.78}, "neighbours": {"Rh1": "8 Pt (4 at 2.73 and 4 at 2.78 Å) and 4 Rh at 2.76 Å [cuboctahedron]", "Rh2": "8 Pt (2 at 2.73, 2 at 2.75 and 4 at 2.76 Å) and 4 Rh at 2.76 Å [cuboctahedron]", "Rh3": "2 Rh at 2.70 Å, 8 Pt (2 at 2.75, 4 at 2.79 and 2 at 2.85 Å) and 2 In at 2.78 Å [cuboctahedron]", "Pt1": "6 Rh (4 at 2.73 and 2 at 2.85 Å), 4 Pt at 2.77 Å and 2 In at 2.83 Å [cuboctahedron]", "Pt2": "4 Pt (2 at 2.73 and 2 at 2.77 Å), 7 Rh at 2.75 to 2.79 Å and 1 In at 2.81 Å [cuboctahedron]", "In": "4 Rh at 2.78 Å and 8 Pt (4 at 2.81 and 4 at 2.83 Å) [cuboctahedron]"}, "shortest_distances_of_other_pairs_Å": {"In–In": 3.9}, "lowest_mixture_of_other_formulas": [{"formula": "Pt3In", "space_group": "Pm-3m", "share_of_atoms": 0.333, "formation_energy_eV_per_atom": -0.433, "structure_is_from": "the Materials Project"}, {"formula": "RhPt", "space_group": "I4_1/amd", "share_of_atoms": 0.333, "formation_energy_eV_per_atom": -0.029, "structure_is_from": "Alexandria"}, {"formula": "Rh3Pt", "space_group": "I4/mmm", "share_of_atoms": 0.333, "formation_energy_eV_per_atom": -0.023, "structure_is_from": "the Materials Project"}], "energy_above_that_mixture_meV_per_atom": 44}, "notes_on_the_results": {"notes": ["The magnetic order is undecided, since the lowest states are too close to rank with confidence."]}, "run_times": {"relaxation_and_ground_state": ["The learned potential PET-MAD, first guess at the structure, which DFT may not use (12 atoms): 17 s on 4 vCPUs (AMD EPYC).", "r²SCAN single point, 2 runs (12 atoms): 31 s (240 k-points, light settings) and 35 s (48 k-points, spin-polarised) on 4 vCPUs (Intel Xeon).", "r²SCAN single point, 31 runs (spin-polarised): from 8 s (12 atoms, 240 k-points, light settings) to 79 s (24 atoms, 150 k-points, light settings) on 16 vCPUs, summing to 15 min.", "r²SCAN relaxation, 2 runs (spin-polarised): 20 s (12 atoms, 240 k-points, 6 steps) and 39 s (24 atoms, 120 k-points, 4 steps) on 16 vCPUs (AMD EPYC).", "r²SCAN single point with band energies (12 atoms, 600 k-points, bands at 204 k-points, spin-polarised): 34 s on 16 vCPUs (AMD EPYC).", "r²SCAN single point with density of states (12 atoms, 96 k-points, 768-point k-mesh for the density of states, spin-polarised): 38 s on 16 vCPUs (Intel Xeon).", "r²SCAN+SOC single point with density of states (12 atoms, 96 k-points, 768-point k-mesh for the density of states): 97 s on 16 vCPUs (Intel Xeon).", "Together these used 5.0 vCPU-hours."]}}